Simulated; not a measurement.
{"series": "A molecule breaks one of a surface atom's bonds (the etchant: HF; the proton's relay: none; the surface: β-Si₃N₄(0001) with 6.0 OH and 6.0 NH per nm²; the site: 1; the bond: to *NH (a back bond); the atom's bonds to the solid: 3)", "what_changes": "the atom's end groups", "about": "These values are gathered from the members' own records, and the series may have further members that aren't given here. A pair of members is compared in the methods that have both. The methods disagree on it if two put it in opposite orders, each by more than any stated margin, and it's otherwise too close to tell if one is within that margin. Signs are counted likewise. A percentage is null where the mean size is within the margin. Agreement between methods doesn't show that they're right.", "quantities": [{"quantity": "the barrier from the lowest earlier minimum on the surface to the saddle, in eV", "methods_and_checks": ["Plane-wave PAW DFT on slabs in VASP 6.6.1, with no zero-point terms. A learned potential proposed the structures, r²SCAN+rVV10 converged them, and any other method is a single point on those. Where 17 saddles from the same search were set against experiments, mostly for small molecules on silicon and metals, r²SCAN+rVV10's energy from the gas was off by 0.38 eV on average (70% of their mean size), and too low in 16. Against seven measured activation energies of eliminations from silanes, halodisilanes and germanes in the gas, r²SCAN+rVV10 with zero-point terms was off by 0.18 eV on average (8%), and missed our mark on the changes between like reactions (0.28 eV off, or about 100% of their mean size). On those molecules ωB97M-V (7%) and CCSD(T) (5%) met our marks. The highest step of one atom's removal didn't predict the measured activation energies of eight whole etches of Si and SiO₂, and missed our mark. Three of those, all by halogens or their atoms, had a stage for which no path to a stable product was found, and the other five were off by 0.8 eV on average (about 80%). These checks, and any counts of repeated searches, are from calculations in our DFT code, another code. The quickest 26 of 28 steps that were searched afresh in both codes had the same sort of outcome, though in one a search found only a part of the path. Their r²SCAN+rVV10 barriers and other energies differed by a mean 0.018 eV (under 2%), and by at most 0.05 eV but for two reaction energies (0.13 and 0.28 eV), whose searches probably found different products. The other 2 weren't compared. RPBE has no dispersion term, so can put a state that dispersion binds, as it does a large adsorbed molecule, far too high. The methods' agreement is therefore also counted without it. A value “on a cluster” is a hybrid's on the slab, corrected to the named method on a cluster that is cut from it, and so isn't independent of that hybrid's."], "members": [{"member": "(OH)", "note": "Its own record lists a doubt. The bond may stay as a dative one, so this is an addition across it.", "r²SCAN+rVV10": 1.07, "CCSD(T) on a cluster": 1.23, "HSE06-D3(BJ)": 1.22, "rev-vdW-DF2": 1.06, "RPBE": 1.39, "ωB97M-V on a cluster": 1.14}, {"member": "F", "note": "Its own record lists a doubt. The bond may stay as a dative one, so this is an addition across it.", "r²SCAN+rVV10": 1.27, "CCSD(T) on a cluster": 1.51, "HSE06-D3(BJ)": 1.41, "rev-vdW-DF2": 1.27, "RPBE": 1.57, "ωB97M-V on a cluster": 1.38}], "agreement": {"margin": 0.03, "all methods but CCSD(T) on a cluster and RPBE and ωB97M-V on a cluster": {"on_each_member's_sign": {"agree": 2, "disagree": 0}, "on_each_pair's_order": {"agree": 1, "disagree": 0}}, "all methods": {"on_each_member's_sign": {"agree": 2, "disagree": 0}, "on_each_pair's_order": {"agree": 1, "disagree": 0}}, "HSE06-D3(BJ) against r²SCAN+rVV10": {"on_each_member's_sign": {"agree": 2, "disagree": 0}, "on_each_pair's_order": {"agree": 1, "disagree": 0}, "mean_difference": 0.145, "mean_absolute_difference_as_percent_of_the_mean_size": 12.4, "mean_absolute_difference_in_changes_between_members_as_percent_of_their_mean_size": 5.0}, "rev-vdW-DF2 against r²SCAN+rVV10": {"on_each_member's_sign": {"agree": 2, "disagree": 0}, "on_each_pair's_order": {"agree": 1, "disagree": 0}, "mean_difference": -0.005, "mean_absolute_difference_as_percent_of_the_mean_size": 0.4, "mean_absolute_difference_in_changes_between_members_as_percent_of_their_mean_size": 5.0}, "CCSD(T) on a cluster against r²SCAN+rVV10": {"on_each_member's_sign": {"agree": 2, "disagree": 0}, "on_each_pair's_order": {"agree": 1, "disagree": 0}, "mean_difference": 0.2, "mean_absolute_difference_as_percent_of_the_mean_size": 17.1, "mean_absolute_difference_in_changes_between_members_as_percent_of_their_mean_size": 40.0}, "RPBE against r²SCAN+rVV10": {"on_each_member's_sign": {"agree": 2, "disagree": 0}, "on_each_pair's_order": {"agree": 1, "disagree": 0}, "mean_difference": 0.31, "mean_absolute_difference_as_percent_of_the_mean_size": 26.5, "mean_absolute_difference_in_changes_between_members_as_percent_of_their_mean_size": 10.0}, "ωB97M-V on a cluster against r²SCAN+rVV10": {"on_each_member's_sign": {"agree": 2, "disagree": 0}, "on_each_pair's_order": {"agree": 1, "disagree": 0}, "mean_difference": 0.09, "mean_absolute_difference_as_percent_of_the_mean_size": 7.7, "mean_absolute_difference_in_changes_between_members_as_percent_of_their_mean_size": 20.0}}}, {"quantity": "the largest rise on the whole way from the reactants to the products, any desorption included, in eV", "methods_and_checks": ["Plane-wave PAW DFT on slabs in VASP 6.6.1, with no zero-point terms. A learned potential proposed the structures, r²SCAN+rVV10 converged them, and any other method is a single point on those. Where 17 saddles from the same search were set against experiments, mostly for small molecules on silicon and metals, r²SCAN+rVV10's energy from the gas was off by 0.38 eV on average (70% of their mean size), and too low in 16. Against seven measured activation energies of eliminations from silanes, halodisilanes and germanes in the gas, r²SCAN+rVV10 with zero-point terms was off by 0.18 eV on average (8%), and missed our mark on the changes between like reactions (0.28 eV off, or about 100% of their mean size). On those molecules ωB97M-V (7%) and CCSD(T) (5%) met our marks. The highest step of one atom's removal didn't predict the measured activation energies of eight whole etches of Si and SiO₂, and missed our mark. Three of those, all by halogens or their atoms, had a stage for which no path to a stable product was found, and the other five were off by 0.8 eV on average (about 80%). These checks, and any counts of repeated searches, are from calculations in our DFT code, another code. The quickest 26 of 28 steps that were searched afresh in both codes had the same sort of outcome, though in one a search found only a part of the path. Their r²SCAN+rVV10 barriers and other energies differed by a mean 0.018 eV (under 2%), and by at most 0.05 eV but for two reaction energies (0.13 and 0.28 eV), whose searches probably found different products. The other 2 weren't compared. RPBE has no dispersion term, so can put a state that dispersion binds, as it does a large adsorbed molecule, far too high. The methods' agreement is therefore also counted without it. A value “on a cluster” is a hybrid's on the slab, corrected to the named method on a cluster that is cut from it, and so isn't independent of that hybrid's."], "members": [{"member": "(OH)", "note": "Its own record lists a doubt. The bond may stay as a dative one, so this is an addition across it.", "r²SCAN+rVV10": 1.07, "CCSD(T) on a cluster": 1.23, "HSE06-D3(BJ)": 1.22, "rev-vdW-DF2": 1.06, "RPBE": 1.39, "ωB97M-V on a cluster": 1.14}, {"member": "F", "note": "Its own record lists a doubt. The bond may stay as a dative one, so this is an addition across it.", "r²SCAN+rVV10": 1.27, "CCSD(T) on a cluster": 1.51, "HSE06-D3(BJ)": 1.41, "rev-vdW-DF2": 1.27, "RPBE": 1.57, "ωB97M-V on a cluster": 1.38}], "agreement": {"margin": 0.03, "all methods but CCSD(T) on a cluster and RPBE and ωB97M-V on a cluster": {"on_each_member's_sign": {"agree": 2, "disagree": 0}, "on_each_pair's_order": {"agree": 1, "disagree": 0}}, "all methods": {"on_each_member's_sign": {"agree": 2, "disagree": 0}, "on_each_pair's_order": {"agree": 1, "disagree": 0}}, "HSE06-D3(BJ) against r²SCAN+rVV10": {"on_each_member's_sign": {"agree": 2, "disagree": 0}, "on_each_pair's_order": {"agree": 1, "disagree": 0}, "mean_difference": 0.145, "mean_absolute_difference_as_percent_of_the_mean_size": 12.4, "mean_absolute_difference_in_changes_between_members_as_percent_of_their_mean_size": 5.0}, "rev-vdW-DF2 against r²SCAN+rVV10": {"on_each_member's_sign": {"agree": 2, "disagree": 0}, "on_each_pair's_order": {"agree": 1, "disagree": 0}, "mean_difference": -0.005, "mean_absolute_difference_as_percent_of_the_mean_size": 0.4, "mean_absolute_difference_in_changes_between_members_as_percent_of_their_mean_size": 5.0}, "CCSD(T) on a cluster against r²SCAN+rVV10": {"on_each_member's_sign": {"agree": 2, "disagree": 0}, "on_each_pair's_order": {"agree": 1, "disagree": 0}, "mean_difference": 0.2, "mean_absolute_difference_as_percent_of_the_mean_size": 17.1, "mean_absolute_difference_in_changes_between_members_as_percent_of_their_mean_size": 40.0}, "RPBE against r²SCAN+rVV10": {"on_each_member's_sign": {"agree": 2, "disagree": 0}, "on_each_pair's_order": {"agree": 1, "disagree": 0}, "mean_difference": 0.31, "mean_absolute_difference_as_percent_of_the_mean_size": 26.5, "mean_absolute_difference_in_changes_between_members_as_percent_of_their_mean_size": 10.0}, "ωB97M-V on a cluster against r²SCAN+rVV10": {"on_each_member's_sign": {"agree": 2, "disagree": 0}, "on_each_pair's_order": {"agree": 1, "disagree": 0}, "mean_difference": 0.09, "mean_absolute_difference_as_percent_of_the_mean_size": 7.7, "mean_absolute_difference_in_changes_between_members_as_percent_of_their_mean_size": 20.0}}}, {"quantity": "the saddle's energy from the gas, in eV", "methods_and_checks": ["Plane-wave PAW DFT on slabs in VASP 6.6.1, with no zero-point terms. A learned potential proposed the structures, r²SCAN+rVV10 converged them, and any other method is a single point on those. Where 17 saddles from the same search were set against experiments, mostly for small molecules on silicon and metals, r²SCAN+rVV10's energy from the gas was off by 0.38 eV on average (70% of their mean size), and too low in 16. Against seven measured activation energies of eliminations from silanes, halodisilanes and germanes in the gas, r²SCAN+rVV10 with zero-point terms was off by 0.18 eV on average (8%), and missed our mark on the changes between like reactions (0.28 eV off, or about 100% of their mean size). On those molecules ωB97M-V (7%) and CCSD(T) (5%) met our marks. The highest step of one atom's removal didn't predict the measured activation energies of eight whole etches of Si and SiO₂, and missed our mark. Three of those, all by halogens or their atoms, had a stage for which no path to a stable product was found, and the other five were off by 0.8 eV on average (about 80%). These checks, and any counts of repeated searches, are from calculations in our DFT code, another code. The quickest 26 of 28 steps that were searched afresh in both codes had the same sort of outcome, though in one a search found only a part of the path. Their r²SCAN+rVV10 barriers and other energies differed by a mean 0.018 eV (under 2%), and by at most 0.05 eV but for two reaction energies (0.13 and 0.28 eV), whose searches probably found different products. The other 2 weren't compared. RPBE has no dispersion term, so can put a state that dispersion binds, as it does a large adsorbed molecule, far too high. The methods' agreement is therefore also counted without it. A value “on a cluster” is a hybrid's on the slab, corrected to the named method on a cluster that is cut from it, and so isn't independent of that hybrid's."], "members": [{"member": "(OH)", "note": "Its own record lists a doubt. The bond may stay as a dative one, so this is an addition across it.", "r²SCAN+rVV10": 0.48, "CCSD(T) on a cluster": 0.77, "HSE06-D3(BJ)": 0.69, "rev-vdW-DF2": 0.53, "RPBE": 1.12, "ωB97M-V on a cluster": 0.64}, {"member": "F", "note": "Its own record lists a doubt. The bond may stay as a dative one, so this is an addition across it.", "r²SCAN+rVV10": 0.65, "CCSD(T) on a cluster": 0.96, "HSE06-D3(BJ)": 0.85, "rev-vdW-DF2": 0.69, "RPBE": 1.27, "ωB97M-V on a cluster": 0.82}], "agreement": {"margin": 0.03, "all methods but CCSD(T) on a cluster and RPBE and ωB97M-V on a cluster": {"on_each_member's_sign": {"agree": 2, "disagree": 0}, "on_each_pair's_order": {"agree": 1, "disagree": 0}}, "all methods": {"on_each_member's_sign": {"agree": 2, "disagree": 0}, "on_each_pair's_order": {"agree": 1, "disagree": 0}}, "HSE06-D3(BJ) against r²SCAN+rVV10": {"on_each_member's_sign": {"agree": 2, "disagree": 0}, "on_each_pair's_order": {"agree": 1, "disagree": 0}, "mean_difference": 0.205, "mean_absolute_difference_as_percent_of_the_mean_size": 36.3, "mean_absolute_difference_in_changes_between_members_as_percent_of_their_mean_size": 5.9}, "rev-vdW-DF2 against r²SCAN+rVV10": {"on_each_member's_sign": {"agree": 2, "disagree": 0}, "on_each_pair's_order": {"agree": 1, "disagree": 0}, "mean_difference": 0.045, "mean_absolute_difference_as_percent_of_the_mean_size": 8.0, "mean_absolute_difference_in_changes_between_members_as_percent_of_their_mean_size": 5.9}, "CCSD(T) on a cluster against r²SCAN+rVV10": {"on_each_member's_sign": {"agree": 2, "disagree": 0}, "on_each_pair's_order": {"agree": 1, "disagree": 0}, "mean_difference": 0.3, "mean_absolute_difference_as_percent_of_the_mean_size": 53.1, "mean_absolute_difference_in_changes_between_members_as_percent_of_their_mean_size": 11.8}, "RPBE against r²SCAN+rVV10": {"on_each_member's_sign": {"agree": 2, "disagree": 0}, "on_each_pair's_order": {"agree": 1, "disagree": 0}, "mean_difference": 0.63, "mean_absolute_difference_as_percent_of_the_mean_size": 111.5, "mean_absolute_difference_in_changes_between_members_as_percent_of_their_mean_size": 11.8}, "ωB97M-V on a cluster against r²SCAN+rVV10": {"on_each_member's_sign": {"agree": 2, "disagree": 0}, "on_each_pair's_order": {"agree": 1, "disagree": 0}, "mean_difference": 0.165, "mean_absolute_difference_as_percent_of_the_mean_size": 29.2, "mean_absolute_difference_in_changes_between_members_as_percent_of_their_mean_size": 5.9}}}, {"quantity": "the adsorption energy, in eV", "methods_and_checks": ["Plane-wave PAW DFT on slabs in VASP 6.6.1, with no zero-point terms. A learned potential proposed the structures, r²SCAN+rVV10 converged them, and any other method is a single point on those. Where 17 saddles from the same search were set against experiments, mostly for small molecules on silicon and metals, r²SCAN+rVV10's energy from the gas was off by 0.38 eV on average (70% of their mean size), and too low in 16. Against seven measured activation energies of eliminations from silanes, halodisilanes and germanes in the gas, r²SCAN+rVV10 with zero-point terms was off by 0.18 eV on average (8%), and missed our mark on the changes between like reactions (0.28 eV off, or about 100% of their mean size). On those molecules ωB97M-V (7%) and CCSD(T) (5%) met our marks. The highest step of one atom's removal didn't predict the measured activation energies of eight whole etches of Si and SiO₂, and missed our mark. Three of those, all by halogens or their atoms, had a stage for which no path to a stable product was found, and the other five were off by 0.8 eV on average (about 80%). These checks, and any counts of repeated searches, are from calculations in our DFT code, another code. The quickest 26 of 28 steps that were searched afresh in both codes had the same sort of outcome, though in one a search found only a part of the path. Their r²SCAN+rVV10 barriers and other energies differed by a mean 0.018 eV (under 2%), and by at most 0.05 eV but for two reaction energies (0.13 and 0.28 eV), whose searches probably found different products. The other 2 weren't compared. RPBE has no dispersion term, so can put a state that dispersion binds, as it does a large adsorbed molecule, far too high. The methods' agreement is therefore also counted without it. A value “on a cluster” is a hybrid's on the slab, corrected to the named method on a cluster that is cut from it, and so isn't independent of that hybrid's."], "members": [{"member": "(OH)", "note": "Its own record lists a doubt. The bond may stay as a dative one, so this is an addition across it.", "r²SCAN+rVV10": -0.59, "CCSD(T) on a cluster": -0.46, "HSE06-D3(BJ)": -0.52, "rev-vdW-DF2": -0.54, "RPBE": -0.27, "ωB97M-V on a cluster": -0.5}, {"member": "F", "note": "Its own record lists a doubt. The bond may stay as a dative one, so this is an addition across it.", "r²SCAN+rVV10": -0.63, "CCSD(T) on a cluster": -0.55, "HSE06-D3(BJ)": -0.56, "rev-vdW-DF2": -0.58, "RPBE": -0.3, "ωB97M-V on a cluster": -0.56}], "agreement": {"margin": 0.03, "all methods but CCSD(T) on a cluster and RPBE and ωB97M-V on a cluster": {"on_each_member's_sign": {"agree": 2, "disagree": 0}, "on_each_pair's_order": {"agree": 1, "disagree": 0}}, "all methods": {"on_each_member's_sign": {"agree": 2, "disagree": 0}, "on_each_pair's_order": {"agree": 0, "disagree": 0, "too_close_to_tell": 1}}, "HSE06-D3(BJ) against r²SCAN+rVV10": {"on_each_member's_sign": {"agree": 2, "disagree": 0}, "on_each_pair's_order": {"agree": 1, "disagree": 0}, "mean_difference": 0.07, "mean_absolute_difference_as_percent_of_the_mean_size": 11.5, "mean_absolute_difference_in_changes_between_members_as_percent_of_their_mean_size": 0.0}, "rev-vdW-DF2 against r²SCAN+rVV10": {"on_each_member's_sign": {"agree": 2, "disagree": 0}, "on_each_pair's_order": {"agree": 1, "disagree": 0}, "mean_difference": 0.05, "mean_absolute_difference_as_percent_of_the_mean_size": 8.2, "mean_absolute_difference_in_changes_between_members_as_percent_of_their_mean_size": 0.0}, "CCSD(T) on a cluster against r²SCAN+rVV10": {"on_each_member's_sign": {"agree": 2, "disagree": 0}, "on_each_pair's_order": {"agree": 1, "disagree": 0}, "mean_difference": 0.105, "mean_absolute_difference_as_percent_of_the_mean_size": 17.2, "mean_absolute_difference_in_changes_between_members_as_percent_of_their_mean_size": 125.0}, "RPBE against r²SCAN+rVV10": {"on_each_member's_sign": {"agree": 2, "disagree": 0}, "on_each_pair's_order": {"agree": 0, "disagree": 0, "too_close_to_tell": 1}, "mean_difference": 0.325, "mean_absolute_difference_as_percent_of_the_mean_size": 53.3, "mean_absolute_difference_in_changes_between_members_as_percent_of_their_mean_size": 25.0}, "ωB97M-V on a cluster against r²SCAN+rVV10": {"on_each_member's_sign": {"agree": 2, "disagree": 0}, "on_each_pair's_order": {"agree": 1, "disagree": 0}, "mean_difference": 0.08, "mean_absolute_difference_as_percent_of_the_mean_size": 13.1, "mean_absolute_difference_in_changes_between_members_as_percent_of_their_mean_size": 50.0}}}, {"quantity": "the reaction energy, in eV", "methods_and_checks": ["Plane-wave PAW DFT on slabs in VASP 6.6.1, with no zero-point terms. A learned potential proposed the structures, r²SCAN+rVV10 converged them, and any other method is a single point on those. Where 17 saddles from the same search were set against experiments, mostly for small molecules on silicon and metals, r²SCAN+rVV10's energy from the gas was off by 0.38 eV on average (70% of their mean size), and too low in 16. Against seven measured activation energies of eliminations from silanes, halodisilanes and germanes in the gas, r²SCAN+rVV10 with zero-point terms was off by 0.18 eV on average (8%), and missed our mark on the changes between like reactions (0.28 eV off, or about 100% of their mean size). On those molecules ωB97M-V (7%) and CCSD(T) (5%) met our marks. The highest step of one atom's removal didn't predict the measured activation energies of eight whole etches of Si and SiO₂, and missed our mark. Three of those, all by halogens or their atoms, had a stage for which no path to a stable product was found, and the other five were off by 0.8 eV on average (about 80%). These checks, and any counts of repeated searches, are from calculations in our DFT code, another code. The quickest 26 of 28 steps that were searched afresh in both codes had the same sort of outcome, though in one a search found only a part of the path. Their r²SCAN+rVV10 barriers and other energies differed by a mean 0.018 eV (under 2%), and by at most 0.05 eV but for two reaction energies (0.13 and 0.28 eV), whose searches probably found different products. The other 2 weren't compared. RPBE has no dispersion term, so can put a state that dispersion binds, as it does a large adsorbed molecule, far too high. The methods' agreement is therefore also counted without it. A value “on a cluster” is a hybrid's on the slab, corrected to the named method on a cluster that is cut from it, and so isn't independent of that hybrid's."], "members": [{"member": "(OH)", "note": "Its own record lists a doubt. The bond may stay as a dative one, so this is an addition across it. It's to the lowest product found. The path's own is +0.31 eV in r²SCAN+rVV10. ", "r²SCAN+rVV10": 0.22, "HSE06-D3(BJ)": 0.41, "rev-vdW-DF2": 0.3, "RPBE": 0.84}, {"member": "F", "note": "Its own record lists a doubt. The bond may stay as a dative one, so this is an addition across it.", "r²SCAN+rVV10": 0.24, "CCSD(T) on a cluster": 0.45, "HSE06-D3(BJ)": 0.42, "rev-vdW-DF2": 0.31, "RPBE": 0.89, "ωB97M-V on a cluster": 0.38}], "agreement": {"margin": 0.03, "all methods but RPBE and CCSD(T) on a cluster and ωB97M-V on a cluster": {"on_each_member's_sign": {"agree": 2, "disagree": 0}, "on_each_pair's_order": {"agree": 0, "disagree": 0, "too_close_to_tell": 1}}, "all methods": {"on_each_member's_sign": {"agree": 2, "disagree": 0}, "on_each_pair's_order": {"agree": 0, "disagree": 0, "too_close_to_tell": 1}}, "HSE06-D3(BJ) against r²SCAN+rVV10": {"on_each_member's_sign": {"agree": 2, "disagree": 0}, "on_each_pair's_order": {"agree": 0, "disagree": 0, "too_close_to_tell": 1}, "mean_difference": 0.185, "mean_absolute_difference_as_percent_of_the_mean_size": 80.4, "mean_absolute_difference_in_changes_between_members_as_percent_of_their_mean_size": null}, "rev-vdW-DF2 against r²SCAN+rVV10": {"on_each_member's_sign": {"agree": 2, "disagree": 0}, "on_each_pair's_order": {"agree": 0, "disagree": 0, "too_close_to_tell": 1}, "mean_difference": 0.075, "mean_absolute_difference_as_percent_of_the_mean_size": 32.6, "mean_absolute_difference_in_changes_between_members_as_percent_of_their_mean_size": null}, "RPBE against r²SCAN+rVV10": {"on_each_member's_sign": {"agree": 2, "disagree": 0}, "on_each_pair's_order": {"agree": 0, "disagree": 0, "too_close_to_tell": 1}, "mean_difference": 0.635, "mean_absolute_difference_as_percent_of_the_mean_size": 276.1, "mean_absolute_difference_in_changes_between_members_as_percent_of_their_mean_size": null}}}]}